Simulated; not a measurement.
{"formula": "Mg2InPN4", "space_group": "Pmn2_1", "property": "point defect", "of": {"defect": "In on N's site", "site": ["N", "4b", 0.2078, 0.8188, 0.1046]}, "method": {"name": "DD-RSH-CAM supercell at one k-point, with the atoms held where r²SCAN left them after a search in PBEsol, and corrected for its size", "program": "VASP 6.6.1, with our DFT code for the band gap and the permittivities, and pydefect 0.10.1 for the correction"}, "notes": ["The remaining notes are on the crystal's structure and ground state.", "The gap in r²SCAN is typically 20 to 30% too narrow, by our tests."], "caution": "Some of these results are doubtful; see the notes after them.", "values": {"host_band_gap_eV": 3.91, "stable_charges": [4, 3, 2, 1, 0, -1], "further_charges_may_be_stable": true, "transition_levels": [{"charges": "+4/+3", "above_valence_band_eV": 1.74, "below_conduction_band_eV": 2.16}, {"charges": "+3/+2", "above_valence_band_eV": 1.88, "below_conduction_band_eV": 2.02}, {"charges": "+2/+1", "above_valence_band_eV": 2.8, "below_conduction_band_eV": 1.1}, {"charges": "+1/0", "above_valence_band_eV": 2.89, "below_conduction_band_eV": 1.01}, {"charges": "0/-1", "above_valence_band_eV": 3.61, "below_conduction_band_eV": 0.3}]}, "structure": {"cell": {"a": 6.433, "b": 5.662, "c": 5.23}, "sites": [["Mg", "4b", 0.2472, 0.169, 0], ["In", "2a", 0, 0.3522, 0.4981], ["P", "2a", 0, 0.676, 0.9925], ["N", "2a", 0, 0.3938, 0.0828], ["N", "2a", 0, 0.6898, 0.6775], ["N", "4b", 0.2078, 0.8188, 0.1046]], "relaxed_in": "r²SCAN", "starting_structure": "a calculated one from the Alexandria database"}, "ground_state": {"method": "r²SCAN", "program": "our DFT code", "energy_above_hull_meV_per_atom": 8, "magnetic_order": "none"}, "notes_on_the_results": {"notes": ["Charges from +4 to −2 were calculated, in a supercell of 64 atoms whose images lie 10.0 Å apart. There, at one mean-value k-point, away from Γ, VASP relaxed 25 defect structures with PBEsol, and then, with r²SCAN, the best at each charge that the defect held. A relaxation stops, often at its first step in the second functional, once it is predicted to gain under 4 meV more in the first or 8 meV in the second, and that gain is counted. One that runs out of steps may have up to 50 meV left. The size correction (after Kumagai and Oba) uses a static permittivity of 7.8 to 9.9 by axis. Of three sites it is on the one that is lowest at a charge of −2, by 0.08 and 1.35 eV in PBEsol. Its other charges were started only there, and on another site its levels may differ.", "VASP then ran DD-RSH-CAM on seven of the defect's structures and on the perfect cell, with the atoms held. Those are the states that were stable in r²SCAN or might become so, and the hybrid hasn't tested any other charge. The valence-band top is the perfect cell's highest level, moved by r²SCAN's step from its k-point to the true top, and the gap of 3.9 eV is DD-RSH-CAM's by our DFT code. DD-RSH-CAM's share of exact exchange falls from 100% at short range to 21% at long range, which is the inverse of the crystal's electronic permittivity, and is half way between at 0.3 Å.", "As the Fermi level rises through the gap, the defect's charge goes from +4 to +3, then +2, then +1, then 0, then −1. (+4/+3) lies 1.74 eV above the valence-band top and 2.16 eV below the conduction-band bottom. (+3/+2) lies 1.88 eV above the valence-band top and 2.02 eV below the conduction-band bottom. (+2/+1) lies 2.80 eV above the valence-band top and 1.10 eV below the conduction-band bottom. (+1/0) lies 2.89 eV above the valence-band top and 1.01 eV below the conduction-band bottom. (0/−1) lies 3.61 eV above the valence-band top and 0.30 eV below the conduction-band bottom.", "Counting from the valence-band top, the study from r²SCAN's energies, in HSE06's gap of 3.2 eV, has (+4/+3) at 1.14 eV; (+3/+2) at 1.41 eV; (+2/+1) at 2.30 eV; (+1/0) at 2.39 eV; (0/−1) at 3.10 eV. That puts (+4/+3) 2.08 eV, (+3/+2) 1.81 eV, (+2/+1) 0.91 eV, (+1/0) 0.82 eV and (0/−1) 0.11 eV below HSE06's conduction-band bottom.", "At a charge of −1, with one unpaired electron and 48% of the atoms' spin on one In, it has 1 P at 2.36 Å, 2 Mg at 2.49 to 2.54 Å and 2 In at 2.62 to 3.11 Å, where N had 1 P at 1.67 Å, 2 Mg at 2.08 Å and 1 In at 2.19 Å, and lies 0.6 Å off the site, and 2 Mg atoms have moved 0.7 to 0.9 Å away from the defect's site. At a charge of 0, it has 1 P at 2.37 Å, 2 Mg at 2.55 to 2.64 Å and 2 In at 2.62 to 3.19 Å, where N had 1 P at 1.67 Å, 2 Mg at 2.08 Å and 1 In at 2.19 Å, and lies 0.6 Å off the site, and 2 Mg atoms have moved 0.8 to 0.9 Å away from the defect's site. At a charge of +1, with one unpaired electron and 39% of the atoms' spin on one In, it has 1 P at 2.44 Å, 1 In at 2.60 Å, 2 Mg at 2.62 to 2.74 Å and 2 N at 2.87 Å, where N had 1 P at 1.67 Å, 2 Mg at 2.08 Å and 1 In at 2.19 Å, and lies 0.7 Å off the site, and 2 Mg atoms have moved 0.8 to 1.0 Å away from the defect's site. At a charge of +2, it has 2 N at 2.37 to 2.54 Å, 1 In at 2.61 Å, 1 P at 2.61 Å and 1 Mg at 2.68 Å, where N had 1 P at 1.67 Å, 2 Mg at 2.08 Å and 1 In at 2.19 Å (of which 1 Mg is now 2.97 Å away), and lies 1.1 Å off the site, and one Mg atom has moved 1.6 Å away from the defect's site. At a charge of +3, with one unpaired electron and 67% of the atoms' spin on two In, one P and two N, it has 2 N at 2.28 to 2.71 Å, 1 Mg at 2.67 Å, 1 In at 2.73 Å and 1 P at 2.76 Å, where N had 1 P at 1.67 Å, 2 Mg at 2.08 Å and 1 In at 2.19 Å (of which 1 Mg is now 2.96 Å away), and lies 1.1 Å off the site, and one Mg atom has moved 1.6 Å away from the defect's site.", "No charge more positive than +4 was calculated, though it may reach one, so a level may be missing. Only the nearest neighbours are listed, so longer bonds may be left out.", "The charges +3 and +1 are stable by 0.07 eV at most, which is within this method's error, so they may not all be stable."], "on_the_method": {"known_error": "This sort of defect wasn't checked systematically, but donors' levels deeper than 0.1 eV were 0.4 eV from measured ones on average, and anion vacancies' 0.2 eV."}}, "run_times": {"this_property": ["Our DFT code, r²SCAN DFPT permittivity and Born charges with their ground state (16 atoms, 96 k-points, further k-points of its own for the field's response): 29 s on 16 vCPUs (AMD EPYC).", "Our DFT code, RPA@r²SCAN dielectric matrix at one q-point with its ground state (16 atoms, 2 k-points, 795 empty bands, 150 eV screening cutoff): 15 s on 16 vCPUs (AMD EPYC).", "Our DFT code, DD-RSH-CAM single point (16 atoms, 54 k-points): 44 s on 16 vCPUs (AMD EPYC).", "Our DFT code, DD-RSH-CAM's screened stand-in single point with band energies (16 atoms, 54 k-points, bands at 2 k-points): 72 s on 16 vCPUs (AMD EPYC).", "Our DFT code, r²SCAN single point (16 atoms, 48 k-points): 7 s on 4 vCPUs (Intel Xeon 6975P-C).", "Our DFT code, HSE06 single point with band energies (16 atoms, 54 k-points, bands at 2 k-points): 54 s on 16 vCPUs (AMD EPYC).", "Our DFT code, r²SCAN single point with band energies (16 atoms, 108 k-points, bands at 4 k-points): 18 s on 4 vCPUs (AMD EPYC).", "Our DFT code, r²SCAN DFPT Γ-point phonons, permittivity and Born charges with their ground state (16 atoms, 96 k-points, further k-points of its own for the field's response): 52 s on 16 vCPUs (AMD EPYC).", "pydefect, finite-size charge corrections, 33 runs: 2 to 3 s each on 4 vCPUs, summing to 72 s.", "Its runs, timed or not, include those on the perfect crystal, and the semilocal search for the defect's structures."]}}